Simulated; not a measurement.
{"material": "amorphous SiO₂/largely crystalline HfO₂ with an oxide layer of 75% Ba and 25% Ta", "family": "dipole layers between amorphous silica and largely crystalline hafnia", "design": {"dopant": "Ta", "codopant": "Ba", "share": 75}, "added_cations_1e14_per_cm2": {"Ba": 5.44, "Ta": 1.81}, "method": "Learned potentials made this structure. NEP89 quenched the two films, and PET-MAD relaxed them, and then, with every mass set to 25 u, melted the middle of the stack at 5000 K, held it at 3200 K for 4.5 ps, cooled it to 1400 K in 9 ps and then to 100 K, and relaxed it. r²SCAN at 500 eV (PAW, Γ point, dipole correction) then relaxed it for up to 12 steps, towards 0.12 eV/Å. Atoms tagged 0 stayed where the potentials put them, and those tagged 2 moved as one body. The undoped stacks' and crystalline oxides' values were calculated beforehand in the DFT code, with the same PAW files. A threshold shift is the vacuum step of a blank, which is the same stack with a layer of HfO₂, less this stack's.", "check_against_measurements": "This method missed its check: for six elements, differences between mean shifts were 0.32 V off, where 0.25 was allowed and predicting no change gives 0.44. That supports a large change's direction, and not its size. The other quantities are unchecked. No measured shift was compared for Ba.", "limits": "There is no silicon channel, gate metal or fixed charge, and the layer was put at the interface by hand. The potentials have no explicit long-range electrostatics. PET-MAD's energies favour large dipoles more than r²SCAN's do, so it probably exaggerates differences between layers. The slab's free faces can set its gap. The melt's height is fixed by an assumed volume for each oxide, which the added thickness mostly repeats.", "note": "This is one small glass. Its step scatters from glass to glass by 0.6 to 1.2 V, depending on the layer, so only the mean of many is a prediction. A state's shares are as the DFT code divides it among the atoms, and another division would give other shares.", "zero_of_the_shifts": "The blank only adds HfO₂ to HfO₂, which should shift nothing, yet its vacuum step lies 0.26 ± 0.05 V from that of the stack with no layer, for an unknown cause. So the zero of these shifts is unsure by about that much, and those from the blank were mostly more negative than the measured ones.", "threshold_shift_of_all_cells_V": {"mean": -1.09, "standard_error": 0.079, "cells": 127, "mean_from_the_stack_with_no_layer": -0.825}, "r2SCAN": {"vacuum_step_hafnia_less_silica_eV": -0.428, "slab_gap_eV": 4.335, "highest_filled_state_shares": {"O": 0.95, "Si": 0.0, "Hf": 0.04, "Ba": 0.0, "Ta": 0.0}, "lowest_empty_state_shares": {"O": 0.35, "Si": 0.02, "Hf": 0.03, "Ba": 0.05, "Ta": 0.55}, "threshold_shift_V": -1.072, "largest_force_left_eV_per_angstrom": 0.115, "dopants": {"Ba": {"effective_coordination_number": 5.91, "oxygen_bond_angstrom": 2.712, "share_of_its_oxygens_on_Si": 0.56, "share_of_its_oxygens_on_Hf": 0.44}, "Ta": {"effective_coordination_number": 4.24, "oxygen_bond_angstrom": 1.907, "share_of_its_oxygens_on_Si": 0.22, "share_of_its_oxygens_on_Hf": 0.56}}, "Si_O_Si_bridges": 43, "oxygens_on_one_Si": 10, "O_O_bonds": 0}, "structure_from_the_learned_potentials": {"cell_angstrom": [10.5, 10.5, 30.0], "elements": "O Si O O O O Si O O O Si O O O Si O O Si O Si O Si O O O Si O Si Si O Si Si O O O O Si O O O O O Si O O O O O Si Si Si Si O O O O O O O O Si O O Si Si Si O O Si O Si O O Hf O Hf Hf Hf Hf O Hf O Hf Hf O O Hf O Hf O Hf O Hf O O Hf O O O Hf O Hf O O O O O O O O O O Hf O O O O O O O O O O O Hf Hf Hf O Hf O O Hf O O O O Hf O Hf O Hf O O O Ba O Ta O O Ba O O Ta O O Ba O Ba O Ba O O Ba", "tags": "0101000010011010010001010111010000100011110111101101010110111110100100111122112212211212121122221111122122211221212221111222122111121211122221211111111111111111111", "positions_angstrom": [[2.121, 7.28, 5.404], [6.396, 8.772, 10.088], [10.264, 1.556, 8.139], [6.798, 5.263, 14.817], [2.691, 8.242, 7.893], [8.355, 8.876, 6.958], [4.831, 10.38, 6.287], [0.05, 10.174, 6.178], [8.516, 1.904, 14.313], [6.27, 8.581, 8.526], [0.687, 0.964, 6.915], [2.591, 9.344, 11.539], [1.183, 2.912, 10.313], [10.127, 7.461, 5.775], [1.132, 8.677, 11.285], [0.096, 8.623, 8.19], [5.405, 4.219, 6.553], [6.114, 5.724, 10.187], [1.073, 3.748, 7.743], [0.381, 2.865, 8.898], [3.674, 9.359, 5.709], [8.895, 4.232, 10.686], [3.021, 3.514, 5.88], [7.807, 9.508, 10.287], [0.8, 4.905, 5.42], [6.559, 5.799, 16.32], [9.434, 7.286, 14.522], [4.779, 2.012, 13.217], [0.868, 6.426, 5.987], [4.027, 3.145, 12.374], [1.425, 3.586, 6.168], [3.498, 0.993, 8.51], [4.831, 1.484, 5.813], [4.603, 10.494, 7.88], [6.354, 1.915, 12.823], [6.742, 6.724, 6.796], [9.913, 8.779, 6.728], [4.023, 2.496, 8.112], [3.409, 0.84, 10.094], [3.794, 5.592, 13.521], [8.643, 0.946, 11.8], [7.608, 5.112, 10.211], [6.857, 8.356, 7.04], [5.186, 5.166, 11.36], [0.673, 8.142, 12.742], [9.382, 3.444, 9.372], [6.346, 7.274, 10.706], [1.055, 6.288, 7.606], [3.821, 4.748, 12.173], [9.86, 8.535, 13.664], [1.317, 7.613, 8.496], [8.912, 9.934, 11.371], [0.813, 2.128, 5.765], [10.45, 9.736, 10.868], [2.126, 0.716, 7.657], [4.105, 0.577, 12.69], [2.502, 4.952, 11.241], [6.137, 9.443, 6.044], [8.376, 3.446, 12.053], [1.353, 7.561, 10.117], [3.834, 10.332, 11.276], [1.044, 3.682, 13.071], [6.486, 7.476, 16.31], [5.452, 5.758, 7.167], [7.975, 2.034, 12.794], [3.242, 7.932, 6.375], [4.287, 6.706, 6.56], [5.191, 9.541, 10.861], [4.372, 2.923, 6.569], [5.309, 5.519, 8.773], [1.131, 4.093, 11.542], [8.64, 8.953, 12.646], [4.353, 1.882, 20.674], [7.924, 5.526, 19.277], [2.644, 3.279, 22.575], [4.395, 4.693, 23.061], [4.581, 5.565, 19.045], [9.688, 2.916, 20.501], [4.394, 9.94, 23.075], [6.149, 5.805, 22.781], [6.183, 8.162, 20.467], [9.643, 3.275, 22.579], [0.894, 4.691, 23.061], [2.701, 8.317, 20.516], [0.587, 0.12, 17.006], [2.644, 0.553, 22.779], [9.667, 8.177, 20.48], [4.393, 8.566, 24.546], [0.93, 0.41, 19.183], [7.89, 3.318, 24.534], [4.325, 0.4, 19.203], [4.404, 4.416, 20.875], [9.645, 2.025, 24.163], [2.644, 8.527, 22.591], [4.391, 3.321, 24.532], [0.896, 9.939, 23.075], [0.986, 1.855, 20.676], [7.924, 7.086, 20.792], [9.668, 1.487, 19.011], [0.748, 5.453, 18.944], [4.476, 10.387, 17.168], [7.896, 4.691, 23.065], [0.894, 6.125, 24.592], [6.098, 9.323, 18.774], [4.395, 0.882, 24.591], [6.142, 3.281, 22.577], [6.142, 8.528, 22.591], [0.917, 4.377, 20.881], [7.909, 4.336, 20.952], [0.895, 0.881, 24.593], [0.897, 3.32, 24.532], [10.206, 9.89, 14.569], [2.645, 7.272, 24.17], [4.313, 7.085, 20.518], [7.9, 6.125, 24.595], [9.644, 0.548, 22.784], [6.147, 0.553, 22.781], [3.834, 7.351, 17.932], [9.634, 4.2, 18.96], [5.114, 5.198, 16.885], [1.143, 7.121, 20.149], [9.646, 5.803, 22.777], [9.643, 8.524, 22.59], [4.394, 6.126, 24.59], [6.141, 2.889, 20.518], [7.893, 9.938, 23.077], [6.145, 2.029, 24.162], [0.915, 5.788, 17.018], [2.662, 3.091, 20.401], [7.895, 1.807, 20.688], [10.246, 5.0, 11.203], [2.645, 2.03, 24.161], [4.455, 9.662, 20.897], [2.643, 5.805, 22.776], [4.23, 8.541, 15.342], [2.601, 9.605, 19.01], [7.957, 0.373, 19.19], [7.895, 0.88, 24.596], [9.646, 7.271, 24.17], [0.895, 8.566, 24.546], [6.146, 7.274, 24.172], [8.259, 0.704, 16.946], [7.89, 8.565, 24.548], [6.168, 4.156, 18.997], [2.739, 4.579, 15.642], [9.551, 6.746, 18.965], [9.774, 0.928, 15.843], [7.844, 5.302, 17.175], [4.473, 2.125, 14.784], [5.769, 7.249, 13.567], [2.661, 1.644, 18.797], [2.706, 4.565, 18.863], [4.973, 8.493, 17.045], [6.28, 6.718, 18.979], [7.836, 9.628, 20.867], [10.079, 7.987, 16.848], [9.599, 9.468, 18.975], [6.388, 2.607, 16.535], [6.149, 1.439, 18.898], [9.529, 4.628, 14.568], [0.86, 9.623, 20.93], [0.142, 2.512, 15.848], [2.769, 0.139, 15.282]]}, "structure_after_r2SCAN": {"cell_angstrom": [10.5, 10.5, 30.0], "elements": "O Si O O O O Si O O O Si O O O Si O O Si O Si O Si O O O Si O Si Si O Si Si O O O O Si O O O O O Si O O O O O Si Si Si Si O O O O O O O O Si O O Si Si Si O O Si O Si O O Hf O Hf Hf Hf Hf O Hf O Hf Hf O O Hf O Hf O Hf O Hf O O Hf O O O Hf O Hf O O O O O O O O O O Hf O O O O O O O O O O O Hf Hf Hf O Hf O O Hf O O O O Hf O Hf O Hf O O O Ba O Ta O O Ba O O Ta O O Ba O Ba O Ba O O Ba", "tags": "0101000010011010010001010111010000100011110111101101010110111110100100111122112212211212121122221111122122211221212221111222122111121211122221211111111111111111111", "positions_angstrom": [[2.121, 7.28, 5.404], [6.465, 8.712, 10.083], [10.264, 1.556, 8.139], [7.036, 4.77, 14.667], [2.691, 8.242, 7.893], [8.355, 8.876, 6.958], [4.831, 10.38, 6.287], [0.05, 10.174, 6.178], [8.665, 1.656, 14.337], [6.27, 8.581, 8.526], [0.687, 0.964, 6.915], [2.679, 9.186, 11.518], [1.223, 2.83, 10.277], [10.127, 7.461, 5.775], [1.225, 8.514, 11.282], [0.096, 8.623, 8.19], [5.405, 4.219, 6.553], [6.156, 5.659, 10.176], [1.073, 3.748, 7.743], [0.381, 2.865, 8.898], [3.674, 9.359, 5.709], [8.934, 4.13, 10.762], [3.021, 3.514, 5.88], [7.897, 9.414, 10.253], [0.8, 4.905, 5.42], [6.844, 5.28, 16.181], [9.462, 6.947, 14.39], [4.895, 1.826, 13.196], [0.868, 6.426, 5.987], [4.209, 2.998, 12.352], [1.425, 3.586, 6.168], [3.498, 0.993, 8.51], [4.831, 1.484, 5.813], [4.603, 10.494, 7.88], [6.477, 1.666, 12.862], [6.742, 6.724, 6.796], [9.913, 8.779, 6.728], [4.023, 2.496, 8.112], [3.41, 0.757, 10.086], [3.922, 5.392, 13.538], [8.771, 0.752, 11.842], [7.638, 5.013, 10.293], [6.857, 8.356, 7.04], [5.225, 5.097, 11.332], [0.766, 7.844, 12.672], [9.405, 3.44, 9.385], [6.424, 7.204, 10.668], [1.055, 6.288, 7.606], [3.909, 4.592, 12.172], [9.927, 8.199, 13.56], [1.317, 7.613, 8.496], [9.01, 9.757, 11.36], [0.813, 2.128, 5.765], [10.558, 9.588, 10.888], [2.126, 0.716, 7.657], [4.16, 0.44, 12.653], [2.581, 4.802, 11.255], [6.137, 9.443, 6.044], [8.445, 3.248, 12.069], [1.398, 7.435, 10.085], [3.879, 10.223, 11.235], [1.204, 3.44, 13.041], [6.762, 6.958, 16.182], [5.452, 5.758, 7.167], [8.095, 1.832, 12.834], [3.242, 7.932, 6.375], [4.287, 6.706, 6.56], [5.26, 9.492, 10.816], [4.372, 2.923, 6.569], [5.309, 5.519, 8.773], [1.21, 3.947, 11.547], [8.725, 8.677, 12.55], [4.702, 1.29, 20.525], [8.281, 4.952, 19.118], [3.02, 2.643, 22.404], [4.771, 4.058, 22.89], [4.933, 4.986, 18.907], [10.052, 2.343, 20.329], [4.77, 9.305, 22.904], [6.525, 5.17, 22.61], [6.547, 7.564, 20.31], [10.019, 2.64, 22.408], [1.27, 4.055, 22.89], [3.076, 7.722, 20.335], [0.888, -0.402, 16.847], [3.02, -0.082, 22.608], [10.028, 7.592, 20.314], [4.769, 7.931, 24.376], [1.284, -0.167, 19.051], [8.266, 2.682, 24.363], [4.683, -0.166, 19.072], [4.773, 3.804, 20.695], [10.021, 1.389, 23.992], [3.02, 7.892, 22.42], [4.767, 2.686, 24.361], [1.271, 9.303, 22.904], [1.351, 1.257, 20.525], [8.29, 6.478, 20.631], [10.036, 0.926, 18.848], [1.093, 4.891, 18.768], [4.862, 9.899, 17.024], [8.272, 4.055, 22.894], [1.27, 5.49, 24.421], [6.436, 8.746, 18.619], [4.771, 0.246, 24.42], [6.517, 2.645, 22.406], [6.518, 7.893, 22.42], [1.276, 3.777, 20.696], [8.282, 3.728, 20.778], [1.271, 0.245, 24.422], [1.273, 2.684, 24.361], [10.323, 9.536, 14.45], [3.021, 6.636, 24.0], [4.677, 6.477, 20.389], [8.276, 5.489, 24.424], [10.02, -0.088, 22.613], [6.522, -0.082, 22.61], [4.149, 6.82, 17.848], [9.986, 3.634, 18.781], [5.434, 4.664, 16.78], [1.515, 6.533, 19.971], [10.022, 5.168, 22.606], [10.018, 7.889, 22.419], [4.77, 5.491, 24.42], [6.506, 2.299, 20.352], [8.269, 9.303, 22.906], [6.521, 1.393, 23.991], [1.174, 5.275, 16.845], [3.017, 2.508, 20.226], [8.269, 1.208, 20.54], [10.305, 4.856, 11.294], [3.021, 1.394, 23.99], [4.821, 9.054, 20.73], [3.019, 5.17, 22.605], [4.48, 8.045, 15.253], [2.96, 9.049, 18.841], [8.313, -0.191, 19.045], [8.271, 0.244, 24.426], [10.022, 6.636, 24.0], [1.271, 7.931, 24.376], [6.522, 6.638, 24.001], [8.543, 0.199, 16.851], [8.266, 7.93, 24.377], [6.545, 3.577, 18.83], [3.036, 4.093, 15.556], [9.906, 6.186, 18.796], [10.066, 0.492, 15.781], [8.169, 4.807, 16.994], [4.588, 1.868, 14.766], [6.082, 6.859, 13.518], [3.012, 1.086, 18.627], [3.055, 4.007, 18.679], [5.269, 7.968, 16.934], [6.631, 6.138, 18.832], [8.207, 9.013, 20.692], [10.38, 7.488, 16.693], [9.971, 8.908, 18.82], [6.65, 2.074, 16.407], [6.505, 0.863, 18.773], [9.785, 4.242, 14.663], [1.232, 9.015, 20.762], [0.473, 2.051, 15.75], [3.084, -0.28, 15.258]]}, "run_times": ["melt and quench of 2 cells with the learned potential PET-MAD, 64 runs (163 atoms): 2,052 to 5,131 s each on 4 vCPUs (AMD EPYC, Intel Xeon).", "r²SCAN relaxation, 128 runs (163 atoms): 124 to 1,197 s each on 16 vCPUs (AMD EPYC, Intel Xeon).", "HSE06 single point, 4 runs (163 atoms): 412 to 1,347 s each on 16 vCPUs (AMD EPYC, Intel Xeon)."]}